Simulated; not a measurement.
{"guest": "O", "face": "hexagonal MoSi₂(10-11)", "about": "O in place of Mo, from the face inwards. That bears on whether it gathers at the face of a growing film of MoSi2, or is buried in it. The face was cut from the crystal with a = 4.61, c = 6.60 Å, with Si outermost.", "method": "Plane-wave PAW DFT in VASP 6.6.1, with its usual datasets at 450 eV. rev-vdW-DF2 made the structures, from the proposals of the learned potential PET-MAD. RPBE, BEEF-vdW and r²SCAN+rVV10 are single points on those, with all lengths scaled to each one's own lattice. The face is an ideal one, in a small cell with no other defect, and energies are electronic unless they say otherwise. The slab is Mo18Si40, 10.2 Å thick with its lowest 18 atoms held, in a cell of 0.71 nm² by 23.8 Å. Its k-mesh is 3×3 for structures and 4×4 shifted for energies, which are extrapolated from a Gaussian smearing of 0.2 eV, and have a dipole correction. The slab's runs have no spin, and each state was tested for a magnet from one start in rev-vdW-DF2. Against rev-vdW-DF2's, lengths are +0.5% in RPBE, +0.0% in BEEF-vdW, -0.5% in r²SCAN+rVV10. The guest is counted from H2O less H2, in the gas, and the atom that it replaces from solid Mo, which needn't be in equilibrium with this compound.", "search": "One Mo atom was replaced in each of 4 of its planes. At each site, PET-MAD relaxed 32 starts up to 1.5 Å off the site, and DFT the lowest one or two that stayed within 2.4 Å of it and left the other atoms on theirs. Any structure in which whole planes of the film had slid was set aside, even if lower, since these values are for the unfaulted film. The guest may be lower between the atoms, on top of the face, or where a neighbour has filled the site, none of which is sought here, and nor is any barrier.", "known_errors": ["Our check against measurements, mostly quoted ones, had only lone atoms in pure metals, with no halogen and only two on a lattice site. It added the interstitials' zero-point energies. For the deepest H's energy against the enthalpy of solution in the bulk, in 14 cases (H), rev-vdW-DF2 was off by a mean 0.11 eV (24% of their mean size), and by 21% in the changes between them, which met our mark. The first figure is 42% in RPBE, 52% in BEEF-vdW and 23% in r²SCAN+rVV10. For the face's state against the deepest, beside the enthalpy of segregation, in 15 cases (C, S, Si and H), rev-vdW-DF2 was off by a mean 0.29 eV (23% of their mean size), and by 56% in the changes between them, which missed our mark. The first figure is 25% in RPBE, 25% in BEEF-vdW and 30% in r²SCAN+rVV10. Those on a lattice site were off by 0.70 eV (50%) and 0.75 eV (79%), against measurements that we had marked beforehand as weak.", "In random samples, the differences between a case's states and tops moved by a mean 0.01 eV (1% of their mean size) and at most 0.10 eV, in 174 cases, with two more k-points each way in rev-vdW-DF2. Lone atoms' formation energies then moved by a mean 0.01 eV (1% of their mean size) and at most 0.14 eV, in 171 cases. The Bader charges' grid wasn't tested.", "Our DFT code, a second code with its own datasets, differed on the energies between states and tops by a mean 0.02 eV (1% of their mean size) and at most 0.14 eV, in 122 cases, and in r²SCAN+rVV10 by a mean 0.02 eV (1% of their mean size) and at most 0.15 eV, in 122 cases. It didn't repeat the formation energies.", "On lattice sites, a larger slab moved those differences in rev-vdW-DF2 by a mean 0.11 eV (13% of their mean size) and at most 0.53 eV, in 18 cases, and the formation energies by a mean 0.09 eV (5% of their mean size) and at most 0.59 eV, in 20 cases.", "Between the atoms, a larger slab moved those differences in rev-vdW-DF2 by a mean 0.08 eV (4% of their mean size) and at most 0.37 eV, in 9 cases, and the formation energies by a mean 0.05 eV (4% of their mean size) and at most 0.20 eV, in 9 cases.", "With three times the starts, on the same potential, 1 of 119 states and 1 of 15 tops were new or over 0.05 eV lower."], "sites": [{"site_under_the_outermost_atoms_Å": 1.2, "the_guest_lies": "beside or over the vacancy, rather than in it", "formation_energy_eV": {"rev-vdW-DF2": 0.85, "RPBE": 1.18, "BEEF-vdW": 0.97, "r²SCAN+rVV10": 0.89, "range": "0.33 eV, 34% of their mean size", "signs": "agree"}, "energy_over_that_at_4.6_Å_eV": {"rev-vdW-DF2": -2.17, "RPBE": -2.4, "BEEF-vdW": -2.48, "r²SCAN+rVV10": -2.45, "range": "0.31 eV, 13% of their mean size", "signs": "agree"}, "in_rev-vdW-DF2": {"move_off_the_site_Å": 1.97, "height_over_the_clean_face's_outermost_atoms_Å": 0.33, "nearest_neighbours_Å": {"Si": [1.7, 1.71]}, "bader_charge_e": -1.57, "largest_move_of_a_film_atom_Å": 1.0, "it_and_its_neighbours_Å": "O 0.00 0.00 0.33; Si 1.30 0.21 -0.73; Si -1.45 0.87 0.04"}}, {"site_under_the_outermost_atoms_Å": 1.7, "the_guest_lies": "beside or over the vacancy, rather than in it", "formation_energy_eV": {"rev-vdW-DF2": 1.64, "RPBE": 2.06, "BEEF-vdW": 1.89, "r²SCAN+rVV10": 1.88, "range": "0.42 eV, 22% of their mean size", "signs": "agree"}, "energy_over_that_at_4.6_Å_eV": {"rev-vdW-DF2": -1.38, "RPBE": -1.52, "BEEF-vdW": -1.56, "r²SCAN+rVV10": -1.47, "range": "0.18 eV, 12% of their mean size", "signs": "agree"}, "in_rev-vdW-DF2": {"move_off_the_site_Å": 2.37, "height_over_the_clean_face's_outermost_atoms_Å": 0.22, "nearest_neighbours_Å": {"Si": [1.7, 1.71]}, "bader_charge_e": -1.59, "largest_move_of_a_film_atom_Å": 0.35, "it_and_its_neighbours_Å": "O 0.00 0.00 0.22; Si 1.03 -0.22 -1.11; Si -0.26 1.68 0.03"}}, {"site_under_the_outermost_atoms_Å": 2.4, "the_guest_lies": "beside or over the vacancy, rather than in it", "formation_energy_eV": {"rev-vdW-DF2": 2.39, "RPBE": 2.99, "BEEF-vdW": 2.81, "r²SCAN+rVV10": 2.68, "range": "0.60 eV, 22% of their mean size", "signs": "agree"}, "energy_over_that_at_4.6_Å_eV": {"rev-vdW-DF2": -0.63, "RPBE": -0.59, "BEEF-vdW": -0.64, "r²SCAN+rVV10": -0.67, "range": "0.08 eV, 13% of their mean size", "signs": "agree"}, "in_rev-vdW-DF2": {"move_off_the_site_Å": 1.4, "height_over_the_clean_face's_outermost_atoms_Å": -1.5, "nearest_neighbours_Å": {"Si": [1.79, 1.83, 1.85]}, "bader_charge_e": -1.68, "largest_move_of_a_film_atom_Å": 0.29, "it_and_its_neighbours_Å": "O 0.00 0.00 -1.50; Si -0.23 -1.10 -0.11; Si -0.26 1.71 -0.89; Si -1.36 -0.15 -2.75"}}, {"site_under_the_outermost_atoms_Å": 4.6, "the_guest_lies": "beside or over the vacancy, rather than in it", "formation_energy_eV": {"rev-vdW-DF2": 3.02, "RPBE": 3.58, "BEEF-vdW": 3.45, "r²SCAN+rVV10": 3.35, "range": "0.56 eV, 17% of their mean size", "signs": "agree"}, "in_rev-vdW-DF2": {"move_off_the_site_Å": 1.28, "height_over_the_clean_face's_outermost_atoms_Å": -3.63, "nearest_neighbours_Å": {"Si": [1.8, 1.83, 1.89]}, "bader_charge_e": -1.67, "largest_move_of_a_film_atom_Å": 0.23, "it_and_its_neighbours_Å": "O 0.00 0.00 -3.63; Si -0.72 0.25 -2.00; Si 0.54 -1.73 -3.41; Si -1.64 -0.08 -4.56"}}], "doubts": ["Some of these results are doubtful; see the notes after them."], "notes_on_the_results": {"doubts": ["The state at 1.7 Å isn't the lowest that was found. A structure with the guest over 2.4 Å from the site lies 0.47 eV lower, in rev-vdW-DF2 on the structures' mesh, and such structures weren't sought for themselves.", "The state at 2.4 Å isn't the lowest that was found. A structure with the guest over 2.4 Å from the site lies 1.09 eV lower, in rev-vdW-DF2 on the structures' mesh, and such structures weren't sought for themselves."]}, "run_times": ["rev-vdW-DF2 single points on a crystal at several volumes in VASP, 2 runs (1 to 9 atoms): 353 to 502 s each on 16 vCPUs (AMD EPYC, Intel Xeon).", "RPBE single points on a crystal at several volumes in VASP, 2 runs (1 to 9 atoms): 25 to 166 s each on 16 vCPUs (AMD EPYC, Intel Xeon).", "BEEF-vdW single points on a crystal at several volumes in VASP, 2 runs (1 to 9 atoms): 420 to 733 s each on 16 vCPUs (AMD EPYC).", "r²SCAN+rVV10 single points on a crystal at several volumes in VASP, 2 runs (1 to 9 atoms): 94 to 584 s each on 16 vCPUs (AMD EPYC).", "a search with the learned potential PET-MAD, 5 runs (58 atoms): 49 to 102 s each on 16 vCPUs (AMD EPYC, Intel Xeon).", "rev-vdW-DF2 relaxation of a slab in VASP, with the learned potential PET-MAD choosing the steps, 11 runs (58 atoms): 481 to 1,119 s each on 16 vCPUs (AMD EPYC, Intel Xeon).", "rev-vdW-DF2 single point on a slab in VASP, with Bader's charges by critic2, 5 runs (58 atoms): 423 to 629 s each on 16 vCPUs (AMD EPYC, Intel Xeon).", "RPBE, BEEF-vdW and r²SCAN+rVV10 single points on a slab in VASP, 5 runs (58 atoms): 1,679 to 2,080 s each on 16 vCPUs (AMD EPYC, Intel Xeon).", "rev-vdW-DF2 test for spin in VASP, 5 runs (58 atoms): 681 to 1,044 s each on 16 vCPUs (AMD EPYC, Intel Xeon).", "rev-vdW-DF2 relaxation of a molecule, and its single points in four functionals, in VASP, 2 runs (2 to 3 atoms): 132 to 209 s each on 16 vCPUs (AMD EPYC)."]}